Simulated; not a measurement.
{"property": "core-level binding energies and their shifts (XPS)", "surface": "hydroxylated monoclinic HfO₂(001), with 7.6 bridging OH per nm²", "species": "What this step leaves on the surface.", "step": "Later ligand exchange, on hydroxylated monoclinic HfO₂(001), with 7.6 bridging OH per nm²: first Hf(NMe₂)₄ binds at O–H and loses NMe₂ as HNMe₂; and in this step the grafted group loses NMe₂ as HNMe₂ to another O–H", "equation": "O–H* + O–Hf(NMe₂)₃* → (O)₂Hf(NMe₂)₂* + HNMe₂", "notation": "A star marks what is bound to the surface. The atoms before a grafted atom count the surface's hydrogens that its ligands have taken, and it may be bonded to more. NMe₂ is dimethylamido.", "molecules": ["Hf(NMe₂)₄, tetrakis(dimethylamido)hafnium (TDMAH)", "HNMe₂, dimethylamine"], "structure_from": "r²SCAN+rVV10 in our DFT code relaxed it, after a search with a learned potential. In that functional the step's energy is +0.56 eV, where a negative one is downhill. That doesn't show that the step occurs, and the product may have lower forms.", "series": ["Core levels after a step on several surfaces: first Hf(NMe₂)₄ binds at X–H and loses NMe₂ as HNMe₂; and in this step the grafted group loses NMe₂ as HNMe₂ to another X–H, changing the surface", "Core levels after a step on hydroxylated monoclinic HfO₂(001), with 7.6 bridging OH per nm²: first M(NMe₂)₄ binds at O–H and loses NMe₂ as HNMe₂; and in this step the grafted group loses NMe₂ as HNMe₂ to another O–H, changing the central atom M", "Core levels after a step on hydroxylated monoclinic HfO₂(001), with 7.6 bridging OH per nm²: first HfL₄ binds at O–H and loses L as HL; and in this step the grafted group loses L as HL to another O–H, changing the ligand L", "Core levels after a step on hydroxylated monoclinic HfO₂(001), with 7.6 bridging OH per nm²: Hf(NMe₂)₄ loses one NMe₂ after another, the first as it arrives from the gas, changing the number of ligands already lost"], "slab": "The slab was cut from the bulk crystal, with 4 trilayers, of which the lowest is held. Water was split on it, at places that were sought with the learned potential PET-MAD and ranked in r²SCAN+rVV10. Its back has the same ending, which is held too. Here its cell has 72 O, 33 Hf, 26 H, 4 C and 2 N in all, on 1.06 nm², which makes 0.95 of the added species per nm².", "definition": "A binding energy is the energy that takes one electron out of that atom's core shell, with the other electrons relaxed and the nuclei held, as in the main line of an X-ray photoelectron spectrum (XPS). It counts from the clean face's vacuum level, with the substrate's own lines held where they are on the clean face, as spectra are aligned in practice. A measured spectrum counts from the sample's Fermi level, and so lies several eV lower, so it's the distances between the lines here, the substrate's included, that compare with one. A shift is this line less the other, so that a positive one is a higher binding energy. Its initial-state part is the change in the depth of the shell's Kohn–Sham level without a hole, and its final-state part is the rest, which is negative where the hole is better screened. Satellites, multiplets and vibrations are left out.", "method": "Plane-wave PAW DFT in VASP 6.6.1, in r²SCAN, HSE06 and PBEsol, all on that one structure, with a cutoff of 450 eV, real-space projectors, Gaussian smearing of 0.05 eV, the Γ point, and the Coulomb kernel cut off across the vacuum. The PAW files are O, Hf_sv_GW, H, C and N_GW. Each energy is the difference of two self-consistent total energies, with and without the hole (ΔSCF). The hole is spherical and has no spin, and the rest of the core is frozen. The runs have no spin. The electron leaves the slab. Our own classical correction turns the thin slab, with a hole in every cell, into a thick solid with one hole. It treats the hole as a charge in a layered dielectric (after Komsa and Pasquarello, Phys. Rev. Lett. 110, 095505, 2013), whose permittivity is the slab's own answer to a field in r²SCAN. With a hole the bands' fillings are held, with few or no empty bands, so VASP's warnings of too few bands and of their order are expected. The energy is minimised until a step gains under 3 meV, or for at most 16 steps (twice, if those still gain over 30), in PBEsol from the ground state's orbitals, and then in each other functional from the last one's. That aims at the state which grows out of the ground state, though where the hole pulls an empty level down, electrons can drift into it. Charges are Bader's, from critic2, and count the hole's own. They're only a rough guide to a shift, since a hole makes its atom's basin swell, and the border between two atoms of one element moves easily. So a species' gain of Bader electrons overstates what the hole draws from the slab, most of all where its atom is bonded to the surface. A bond here is a distance within about 0.4 Å of the sum of two covalent radii.", "scale": "The calculation gives only differences, so each functional is made to match one measured line of each element, which no shift depends on: Hf 4f7/2 at 14.2 eV from the Fermi level in hafnium (as given by the X-Ray Data Booklet), with HSE06 made to match r²SCAN on HfCl4 gas instead; N 1s at 405.52 eV in NH3 gas (as given by Jana and Herbert, 2023); C 1s at 290.84 eV in CH4 gas (as given by Wang and Chong, 2025); O 1s at 539.9 eV in H2O gas (as given by Ozaki et al., 2016). ", "known_errors": "Our lab check was on OH, water and small molecules on oxides, half of them on TiO₂. r²SCAN missed 14 measured shifts between two lines of one element in one sample by 0.30 eV on average, or 11% of their mean size (HSE06 by 0.31 eV and PBEsol by 0.29 eV), and by 1.1 at most, and had the right sign in 14 of the 14 of 0.2 eV or more. It missed 4 distances between lines of unlike elements by 0.34 eV on average, or 0.16% (HSE06 by 0.26 eV and PBEsol by 0.53 eV), and by 0.5 at most. That met our own marks. It had no case like this one, with such a species on this sort of substrate, so these values' errors may be larger. A transition metal's own line in a compound is less sure: r²SCAN missed 6 measured shifts of Ti, Cr, Fe and Co between gases by 0.45 eV on average, or 18% (HSE06 by 0.30 eV). The scale of Hf is set in a metallic crystal, and carries over to other materials less well. On such scales r²SCAN's binding energies of gases were off from measurements by -0.1 to +0.1 eV for Sn, -1.2 to -0.3 eV for Ti, -1.1 to -0.3 eV for Cr, +0.3 to +0.4 eV for Fe and +0.2 to +0.9 eV for Co (at most 0.3%), and no other element was tested. A distance between such a line and another element's has that error too, and shifts between like compounds should be surer. On the molecules by which we chose the PAW files, r²SCAN's shifts differed on average from those of all-electron PySCF, whose whole core relaxes, by 0.04 eV for Hf (2%; 3 molecules; 0.25 eV in the final-state part alone), 0.04 eV for N (1%; 8 molecules; 0.02 eV in the final-state part alone), 0.05 eV for C (1%; 10 molecules; 0.03 eV in the final-state part alone) and 0.03 eV for O (2%; 8 molecules; 0.05 eV in the final-state part alone). In tests on a few insulators and semiconductors, a line moved by 0.03 eV on average and 0.16 at most with the holes twice as far apart, at the same coverage (21 holes, in PBEsol); by 0.03 eV on average and 0.10 at most with a thicker slab (9 holes, in PBEsol); by 0.01 eV on average and 0.08 at most with a finer k-mesh (15 holes, in PBEsol); by 0.03 eV on average and 0.13 at most with a cutoff of 600 eV and exact projectors (9 holes, in r²SCAN). Between our thin slabs of one compound, the distance of the substrate's own lines from each other varies by up to about 0.4 eV (0.7 in SrTiO₃). No shift of a surface species from a free molecule was checked against measurements, and such a one also has the error of the face's vacuum level. The lines are for this coverage, and include the field of the species in the other cells. In three PBEsol tests outside metals, a quarter of the coverage moved a line by 0.14 to 0.37 eV, or 14 to 27% of the species' change to the vacuum level. A line also depends on its structure: bonds 0.02 Å shorter moved one molecule's Hf 4f by 0.22 eV.", "substrate": {"about": "Its own lines are of a hole on one atom near the clean slab's middle, which is only 5 Å under its outermost atoms, moved by their initial-state shifts to the mean of that element's atoms there.", "binding_energy_eV": {"Hf 4f7/2": {"r²SCAN": 21.39, "HSE06": 21.39, "PBEsol": 21.0}, "O 1s": {"r²SCAN": 535.3, "HSE06": 535.31, "PBEsol": 535.4}}, "standard_deviation_of_those_atoms'_levels_in_r²SCAN_eV": {"Hf": 0.03, "O": 0.16}, "electronic_permittivity_in_the_slab's_middle_in_r²SCAN": 4.3, "change_of_the_vacuum_level_from_the_clean_face's_in_r²SCAN_eV": -0.65}, "lines": [{"line": "Hf 4f7/2", "atom": "Hf1", "which_is": "Hf in C4H12HfN2, bonded to 2 N, and to 3 O of the surface", "atoms_like_it_with_itself": 1, "bond_lengths_ang": {"N": [2.04, 2.2], "surface O": [2.0, 2.03, 2.03]}, "height_over_the_clean_face's_outermost_heavy_atom_ang": 0.9, "binding_energy_eV": {"r²SCAN": 20.88, "HSE06": 20.88, "PBEsol": 20.56}, "shifts": [{"from": "the substrate's own line", "eV": {"r²SCAN": -0.51, "HSE06": -0.51, "PBEsol": -0.45}, "initial-state_part_in_r²SCAN_eV": -0.66, "final-state_part_in_r²SCAN_eV": 0.15}, {"from": "free Hf(NMe2)4's Hf bonded to 4 N", "eV": {"r²SCAN": 0.68, "HSE06": 0.69, "PBEsol": 0.64}, "initial-state_part_in_r²SCAN_eV": 1.46, "final-state_part_in_r²SCAN_eV": -0.78}], "in_r²SCAN": {"bader_charge_without_and_with_the_hole_e": [2.47, 2.55], "species'_gain_of_bader_electrons_with_the_hole": 0.48, "correction_for_the_hole's_images_already_included_eV": 3.4}}, {"line": "N 1s", "atom": "N2", "which_is": "N in C4H12HfN2, bonded to 2 C and Hf, and to Hf of the surface", "atoms_like_it_with_itself": 1, "bond_lengths_ang": {"C": [1.46, 1.47], "Hf": [2.2], "surface Hf": [2.35]}, "height_over_the_clean_face's_outermost_heavy_atom_ang": 1.2, "binding_energy_eV": {"r²SCAN": 403.01, "HSE06": 403.14, "PBEsol": 403.15}, "shifts": [{"from": "free Hf(NMe2)4's N bonded to 2 C and Hf", "eV": {"r²SCAN": 0.05, "HSE06": 0.14, "PBEsol": 0.02}, "initial-state_part_in_r²SCAN_eV": 0.98, "final-state_part_in_r²SCAN_eV": -0.93}], "in_r²SCAN": {"bader_charge_without_and_with_the_hole_e": [-1.31, -1.22], "species'_gain_of_bader_electrons_with_the_hole": 0.24, "correction_for_the_hole's_images_already_included_eV": 3.43}}, {"line": "C 1s", "atom": "C3", "which_is": "C in C4H12HfN2, bonded to 3 H and N", "atoms_like_it_with_itself": 4, "bond_lengths_ang": {"H": [1.09, 1.1, 1.1], "N": [1.47]}, "height_over_the_clean_face's_outermost_heavy_atom_ang": 2.3, "binding_energy_eV": {"r²SCAN": 290.54, "HSE06": 290.6, "PBEsol": 290.47}, "shifts": [{"from": "free Hf(NMe2)4's C bonded to 3 H and N (the mean of 8 such atoms, at 290.92 eV in r²SCAN, which lie from 290.85 to 290.98)", "eV": {"r²SCAN": -0.38, "HSE06": -0.34, "PBEsol": -0.42}, "initial-state_part_in_r²SCAN_eV": 0.69, "final-state_part_in_r²SCAN_eV": -1.07}], "in_r²SCAN": {"bader_charge_without_and_with_the_hole_e": [0.31, -0.81], "species'_gain_of_bader_electrons_with_the_hole": 0.17, "range_of_the_like_atoms'_initial-state_shifts_from_this_one_eV": [-0.02, 0.21], "correction_for_the_hole's_images_already_included_eV": 3.55}}, {"line": "N 1s", "atom": "N4", "which_is": "N in C4H12HfN2, bonded to 2 C and Hf", "atoms_like_it_with_itself": 1, "bond_lengths_ang": {"C": [1.44, 1.45], "Hf": [2.04]}, "height_over_the_clean_face's_outermost_heavy_atom_ang": 2.8, "binding_energy_eV": {"r²SCAN": 402.91, "HSE06": 402.96, "PBEsol": 403.05}, "shifts": [{"from": "free Hf(NMe2)4's N bonded to 2 C and Hf", "eV": {"r²SCAN": -0.05, "HSE06": -0.04, "PBEsol": -0.08}, "initial-state_part_in_r²SCAN_eV": 0.76, "final-state_part_in_r²SCAN_eV": -0.81}], "in_r²SCAN": {"bader_charge_without_and_with_the_hole_e": [-1.32, -1.2], "species'_gain_of_bader_electrons_with_the_hole": 0.22, "correction_for_the_hole's_images_already_included_eV": 3.65}}, {"line": "Hf 4f7/2", "atom": "Hf5", "which_is": "surface Hf bonded to 6 O, and to N of the species", "atoms_like_it_with_itself": 1, "bond_lengths_ang": {"O": [2.0, 2.09, 2.16, 2.19, 2.2, 2.36], "species N": [2.35]}, "height_over_the_clean_face's_outermost_heavy_atom_ang": -0.9, "binding_energy_eV": {"r²SCAN": 21.34, "HSE06": 21.35, "PBEsol": 20.95}, "shifts": [{"from": "the substrate's own line", "eV": {"r²SCAN": -0.05, "HSE06": -0.04, "PBEsol": -0.05}, "initial-state_part_in_r²SCAN_eV": -0.14, "final-state_part_in_r²SCAN_eV": 0.09}], "in_r²SCAN": {"bader_charge_without_and_with_the_hole_e": [2.63, 2.75], "correction_for_the_hole's_images_already_included_eV": 3.17}}, {"line": "O 1s", "atom": "O6", "which_is": "surface O bonded to 2 Hf, and to Hf of the species", "atoms_like_it_with_itself": 2, "bond_lengths_ang": {"Hf": [2.05, 2.15], "species Hf": [2.03]}, "height_over_the_clean_face's_outermost_heavy_atom_ang": -0.1, "binding_energy_eV": {"r²SCAN": 535.05, "HSE06": 535.09, "PBEsol": 535.18}, "shifts": [{"from": "the substrate's own line", "eV": {"r²SCAN": -0.25, "HSE06": -0.22, "PBEsol": -0.23}, "initial-state_part_in_r²SCAN_eV": -0.33, "final-state_part_in_r²SCAN_eV": 0.08}], "in_r²SCAN": {"bader_charge_without_and_with_the_hole_e": [-1.27, -0.78], "range_of_the_like_atoms'_initial-state_shifts_from_this_one_eV": [0.0, 0.12], "correction_for_the_hole's_images_already_included_eV": 3.23}}, {"line": "O 1s", "atom": "O7", "which_is": "surface O bonded to 2 Hf, and to Hf of the species", "atoms_like_it_with_itself": 1, "bond_lengths_ang": {"Hf": [2.13, 2.15], "species Hf": [2.0]}, "height_over_the_clean_face's_outermost_heavy_atom_ang": -0.1, "binding_energy_eV": {"r²SCAN": 535.86, "HSE06": 535.89, "PBEsol": 535.94}, "shifts": [{"from": "the substrate's own line", "eV": {"r²SCAN": 0.55, "HSE06": 0.58, "PBEsol": 0.54}, "initial-state_part_in_r²SCAN_eV": 0.42, "final-state_part_in_r²SCAN_eV": 0.13}], "in_r²SCAN": {"bader_charge_without_and_with_the_hole_e": [-1.31, -0.79], "correction_for_the_hole's_images_already_included_eV": 3.24}}], "agreement_of_the_functionals": {"shifts_whose_sign_they_agree_on": 5, "shifts_whose_sign_they_disagree_on": 0, "other_shifts_within_0.1_eV_of_zero_in_one_or_more": 3, "their_mean_span": "0.06 eV, or 18% of the shifts' mean size"}, "clean_face's_top_atoms'_binding_energies_in_r²SCAN_eV": ["O bonded to H and 2 Hf, 0.0 Å deep: 536.45", "Hf bonded to 6 O, 1.2 Å deep: 21.38", "Hf bonded to 7 O, 1.5 Å deep: 21.54", "O bonded to 2 Hf, 0.3 Å deep: 534.67", "O bonded to 3 Hf, 1.7 Å deep: 535.20", "O bonded to 4 Hf, 2.8 Å deep: 535.68", "O bonded to H and 2 Hf, 0.7 Å deep: 536.60"], "structure": {"about": "In Å, with z along the outward normal. The atoms with lines are numbered, and the rest of the species and the slab's nearest atoms follow.", "cell_ang": [[10.179, 0.0, 0.0], [0.0, 10.368, 0.0], [0.0, 0.0, 26.0]], "atoms": ["Hf1 0.00 0.00 0.00", "N2 -1.99 0.88 0.32", "C3 -2.62 0.07 1.38", "N4 0.53 -0.41 1.92", "Hf5 -2.82 0.36 -1.81", "O6 1.38 -1.12 -0.98", "O7 0.94 1.44 -1.01", "C -1.92 2.25 0.83", "H -1.58 2.95 0.06", "H -1.24 2.32 1.69", "H -2.91 2.58 1.19", "H -2.44 -0.99 1.23", "H -2.20 0.34 2.36", "H -3.70 0.22 1.40", "C 1.80 0.22 2.26", "C 0.17 -1.41 2.90", "H 2.08 0.97 1.50", "H 1.75 0.75 3.22", "H 2.62 -0.51 2.31", "H -0.76 -1.91 2.61", "H 0.95 -2.18 3.00", "H 0.01 -0.97 3.89", "H -3.68 3.73 -0.08", "O -4.44 1.34 -1.17", "O -1.14 -0.97 -1.37", "Hf 2.31 0.27 -2.16", "O -1.53 1.82 -2.54", "H -3.26 -1.96 -0.44", "Hf 0.19 -2.29 -2.34", "Hf 0.18 2.94 -2.36", "O -3.82 -1.27 -0.81", "O -3.37 -1.09 -3.35", "H 2.10 3.33 -0.56", "O -3.85 1.43 -3.65", "O -0.97 4.56 -1.55", "O -3.62 3.89 -1.02", "O 1.74 -1.12 -3.50", "O 1.46 3.95 -0.91", "O 1.18 1.40 -3.66", "H 4.72 0.12 -1.36", "O 0.85 -3.80 -1.18", "O 4.11 -0.60 -1.73", "H -0.34 5.24 -1.20", "O -6.75 1.96 -2.60", "Hf -4.93 2.87 -2.37", "Hf -4.88 -2.30 -2.36"]}, "run_times": ["the ground state of a slab in VASP, in PBEsol and then r²SCAN and then HSE06, with its answer to a field (137 atoms): 2,617 s on 16 vCPUs (Intel Xeon).", "a core hole of a slab in VASP, in PBEsol and then r²SCAN and then HSE06, 7 runs (137 atoms): 1,351 to 2,252 s each on 16 vCPUs (AMD EPYC, Intel Xeon)."]}